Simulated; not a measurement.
{"formula": "Tl4PuSe4", "space_group": "C2/m", "property": "magnetic ground state among collinear orders", "method": {"name": "r²SCAN+rVV10", "program": "dft", "known_error": "On compounds of Ce, Yb and the actinides in our tests, it told rightly whether a magnet has a net moment or is an antiferromagnet in 29 of 41, and gave moments to 30 of 43 that have no magnetic order."}, "notes": ["The moments are spins alone, and a site's is that within a sphere whose radius is about 0.4 of its atom's shortest bond.", "A label such as Se1 counts that element's sites, in the structure's order.", "The values with spin–orbit coupling rest on a further run, with no atom moved and the spins started along c. All the others leave it out. A small change in an actinide's spin doesn't show that the coupling matters little.", "A partly filled 5f shell has several states in r²SCAN, and a calculation can end in one that is up to 0.1 eV per atom above the lowest, with another gap and another ranking of the magnetic orders.", "The moments on plutonium are the spins alone, without the orbital moment, which opposes the spin and is usually as large or larger. The real moments on plutonium, and their order, may be quite different, or they may vanish. With five 5f electrons plutonium's real moment is about 1 μB at most, and with six it is zero, so a larger spin here doesn't mean a larger real moment.", "r²SCAN puts the filled 5f levels of plutonium too high and the empty ones too low, so the real gap may be much wider than r²SCAN's."], "caution": "Some of these results are doubtful; see the notes after them.", "values": {"magnetic_order": "ferromagnetic", "kind_of_order_is_decided_in_this_method": false, "net_moment_μB_per_formula_unit": 4.0, "magnetisation_T": 0.17, "site_moments_μB": {"Pu": 4.25, "Se1": -0.09, "Se2": -0.1}, "with_spin_orbit": {"sizes_of_spin_moments_μB": {"Pu": 4.03}, "net_spin_moment_μB_per_formula_unit": 3.89}, "without_it_on_the_same_k_points": {"sizes_of_spin_moments_μB": {"Pu": 4.25}, "net_spin_moment_μB_per_formula_unit": 4.0}, "list_of_orders": [{"order": "parallel spins", "energy_meV_per_magnetic_atom": 0}, {"order": "spins opposed in none of the Pu–Pu pairs at 4.27 Å, none at 7.32 Å and all at 9.44 Å", "energy_meV_per_magnetic_atom": 0.6}, {"order": "spins opposed in none of the Pu–Pu pairs at 4.27 Å, all at 7.32 Å and none at 9.44 Å", "energy_meV_per_magnetic_atom": 2.1}, {"order": "spins opposed in none of the Pu–Pu pairs at 4.27 Å, all at 7.32 Å and all at 9.44 Å", "energy_meV_per_magnetic_atom": 3.5}, {"order": "spins opposed in all of the Pu–Pu pairs at 4.27 Å, half at 7.32 Å and half at 9.44 Å", "energy_meV_per_magnetic_atom": 4.9}]}, "structure": {"cell": {"a": 13.998, "b": 4.27, "c": 10.565, "beta": 120.98}, "sites": [["Tl", "4i", 0.1866, 0, 0.7589], ["Tl", "4i", 0.4215, 0, 0.5999], ["Pu", "2a", 0, 0, 0], ["Se", "4i", 0.1725, 0, 0.2955], ["Se", "4i", 0.3927, 0, 0.0583]], "relaxed_in": "r²SCAN+rVV10", "starting_structure": "a calculated one from the Alexandria database"}, "ground_state": {"method": "r²SCAN+rVV10", "program": "dft", "energy_above_hull_meV_per_atom": 0}, "notes_on_the_results": {"notes": ["By their coarse meshes of k-points, the list's energies can be several meV off.", "The magnetic order is undecided, since the lowest states are too close to rank with confidence. One of them has opposed spins and no net moment, and the values are for another.", "This is the lowest state found from six collinear starts. The list's distances and energies, per Pu, are from rougher runs with fewer k-points, on the structure relaxed from parallel spins. With the full k-points, and relaxed only where that promised a gain, the best other state lies 0.7 meV per Pu higher. The gap depends on the order: in r²SCAN+rVV10 and on the same k-points, another state, with opposed spins and no net moment, has a gap that is 0.06 eV wider. The list leaves out further states, from +3.5 up."]}}